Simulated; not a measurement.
{"formula": "C11H15ClN4O2", "space_group": "P-1", "property": "effective masses", "method": {"name": "r²SCAN+rVV10 without spin–orbit coupling or phonons, as the bare bands' conductivity masses, averaged over each edge's carriers at 300 K", "program": "The DFT code and BoltzTraP2 26.3.1"}, "notes": ["A carrier's mass is the harmonic mean over directions.", "The distance to the next band is the least at one k-point, among the states within 0.1 eV of the edge.", "A density-of-states mass gives the effective density of states at 300 K, and can lie under the conductivity mass where a band isn't parabolic.", "Values are capped at 50 mₑ. A heavier mass is only rough, and the interpolation's noise can make it far too light.", "Coordinates of k are in the reciprocal axes of the conventional cell.", "The remaining notes are on the crystal's structure and ground state.", "In a crystal of molecules, the gap in r²SCAN+rVV10 was typically 35 to 45% narrower than by G₀W₀ in our tests."], "values": {"electron_mass_mₑ": 7.3, "electron_masses_by_direction_mₑ": {"along a": 2.7, "at 3° from b": 28, "at 3° from the normal to the ab plane": "over 50"}, "electron_density_of_states_mass_mₑ": 5.7, "effective_density_of_conduction_states_at_300_K_per_cm3": 3.4e+20, "conduction_bottom_at": "zone-boundary point k = (0.5, 0.5, 0.5)", "distance_to_the_next_conduction_band_eV": 0.15, "hole_mass_mₑ": 5.4, "hole_masses_by_direction_mₑ": {"at 4° from b": 3.0, "at 18° from c": 7.3, "at 13° from the normal to the bc plane": 11}, "hole_density_of_states_mass_mₑ": 4.8, "effective_density_of_valence_states_at_300_K_per_cm3": 2.6e+20, "valence_top_at": "zone-boundary point k = (0.5, −0.5, 0)", "distance_to_the_next_valence_band_eV": 0.0}, "structure": {"cell": {"a": 5.029, "b": 9.362, "c": 12.948, "alpha": 73.23, "beta": 80.97, "gamma": 88.92}, "sites": [["C", "2i", 0.0133, 0.102, 0.2651], ["C", "2i", 0.0615, 0.9759, 0.35], ["C", "2i", 0.2527, 0.998, 0.4127], ["C", "2i", 0.2931, 0.7716, 0.1271], ["C", "2i", 0.3004, 0.2438, 0.3182], ["C", "2i", 0.2929, 0.6446, 0.2326], ["C", "2i", 0.3217, 0.4696, 0.863], ["C", "2i", 0.3289, 0.3441, 0.9679], ["C", "2i", 0.3989, 0.5029, 0.2068], ["C", "2i", 0.419, 0.6054, 0.6172], ["C", "2i", 0.4281, 0.2013, 0.9427], ["H", "2i", 0.0905, 0.6221, 0.28], ["H", "2i", 0.1303, 0.3263, 0.0186], ["H", "2i", 0.1498, 0.7443, 0.0795], ["H", "2i", 0.18, 0.4383, 0.8166], ["H", "2i", 0.2274, 0.6595, 0.6293], ["H", "2i", 0.222, 0.8732, 0.147], ["H", "2i", 0.2508, 0.573, 0.8798], ["H", "2i", 0.2607, 0.4666, 0.1617], ["H", "2i", 0.2871, 0.1637, 0.8988], ["H", "2i", 0.3082, 0.9042, 0.4766], ["H", "2i", 0.3805, 0.4872, 0.6299], ["H", "2i", 0.4194, 0.6789, 0.2831], ["H", "2i", 0.4331, 0.112, 0.0186], ["H", "2i", 0.4652, 0.3764, 0.0161], ["H", "2i", 0.4815, 0.3453, 0.4663], ["O", "2i", 0.0163, 0.7313, 0.4505], ["O", "2i", 0.2587, 0.1859, 0.6651], ["N", "2i", 0.0675, 0.1679, 0.6205], ["N", "2i", 0.1309, 0.2309, 0.2491], ["N", "2i", 0.3697, 0.1275, 0.3994], ["N", "2i", 0.408, 0.3781, 0.306], ["Cl", "2i", 0.1972, 0.9031, 0.8279]], "relaxed_in": "r²SCAN+rVV10", "starting_structure": "a measured one from the Crystallography Open Database"}, "ground_state": {"method": "r²SCAN+rVV10", "program": "dft", "energy_above_hull_meV_per_atom": 313, "magnetic_order": "none"}, "notes_on_the_results": {"notes": ["Electrons, whose edge lies at the zone-boundary point k = (0.5, 0.5, 0.5): 2.70 mₑ along a, 27.7 at 3° from b and 130 at 3° from the normal to the ab plane, with a harmonic mean of 7.26. Their density-of-states mass, with all bands and valleys, is 5.68 mₑ. At the edge's own wavevector, the next band lies 0.21 eV higher. Among the states within 0.1 eV of the edge, that vertical distance falls to about 0.15 eV."], "on_the_method": {"known_error": "We have no test on crystals of molecules or on bands as narrow as its electrons' and holes', whose masses depend strongly on the functional, and whose real carriers often hop as small polarons."}}, "run_times": {"this_property": ["r²SCAN+rVV10 single point with band energies, 5 runs (66 atoms, 20 k-points): from 6 s (bands at 7 k-points) to 2.0 min (bands at 320 k-points) on 16 vCPUs, summing to 4.0 min.", "BoltzTraP2, band interpolation and Boltzmann transport (66 atoms, 4 bands, 318 irreducible k-points): 3 s on 4 vCPUs (AMD EPYC).", "Together these used 64 vCPU-minutes."]}}